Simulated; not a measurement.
{"material": "amorphous SiO₂/largely crystalline HfO₂ with an oxide layer of 75% Tc and 25% B", "family": "dipole layers between amorphous silica and largely crystalline hafnia", "design": {"dopant": "B", "codopant": "Tc", "share": 75}, "added_cations_1e14_per_cm2": {"B": 1.81, "Tc": 5.44}, "method": "Learned potentials made this structure. NEP89 quenched the two films, and PET-MAD relaxed them, and then, with every mass set to 25 u, melted the middle of the stack at 5000 K, held it at 3200 K for 4.5 ps, cooled it to 1400 K in 9 ps and then to 100 K, and relaxed it. r²SCAN at 500 eV (PAW, Γ point, dipole correction) then relaxed it for up to 12 steps, towards 0.12 eV/Å. Atoms tagged 0 stayed where the potentials put them, and those tagged 2 moved as one body. The undoped stacks' and crystalline oxides' values were calculated beforehand in the DFT code, with the same PAW files. A threshold shift is the vacuum step of a blank, which is the same stack with a layer of HfO₂, less this stack's. In trials with Tc alone, no chain of bonds joined the silica to the hafnia in 8 of 11 cells. The shift of such a cell is that of two separate faces with the oxide between them, and not of a bonded gate stack.", "check_against_measurements": "This method missed its check: for six elements, differences between mean shifts were 0.32 V off, where 0.25 was allowed and predicting no change gives 0.44. That supports a large change's direction, and not its size. The other quantities are unchecked. No measured shift was compared for B. No measured shift was compared for Tc.", "limits": "There is no silicon channel, gate metal or fixed charge, and the layer was put at the interface by hand. The potentials have no explicit long-range electrostatics. PET-MAD's energies favour large dipoles more than r²SCAN's do, so it probably exaggerates differences between layers. The slab's free faces can set its gap. The melt's height is fixed by an assumed volume for each oxide, which the added thickness mostly repeats.", "note": "This is one small glass. Its step scatters from glass to glass by 0.6 to 1.2 V, depending on the layer, so only the mean of many is a prediction. A state's shares are as the DFT code divides it among the atoms, and another division would give other shares.", "zero_of_the_shifts": "The blank only adds HfO₂ to HfO₂, which should shift nothing, yet its vacuum step lies 0.26 ± 0.05 V from that of the stack with no layer, for an unknown cause. So the zero of these shifts is unsure by about that much, and those from the blank were mostly more negative than the measured ones.", "r2SCAN": {"vacuum_step_hafnia_less_silica_eV": 0.121, "slab_gap_eV": 0.352, "highest_filled_state_shares": {"O": 0.93, "Si": 0.0, "Hf": 0.06, "B": 0.01, "Tc": 0.0}, "lowest_empty_state_shares": {"O": 0.44, "Si": 0.01, "Hf": 0.02, "B": 0.01, "Tc": 0.52}, "threshold_shift_V": -1.951, "largest_force_left_eV_per_angstrom": 0.107, "dopants": {"B": {"effective_coordination_number": 3.48, "oxygen_bond_angstrom": 1.437, "share_of_its_oxygens_on_Si": 0.14, "share_of_its_oxygens_on_Hf": 0.57}, "Tc": {"effective_coordination_number": 3.93, "oxygen_bond_angstrom": 1.721, "share_of_its_oxygens_on_Si": 0.12, "share_of_its_oxygens_on_Hf": 0.28}}, "Si_O_Si_bridges": 46, "oxygens_on_one_Si": 4, "O_O_bonds": 0}, "structure_from_the_learned_potentials": {"cell_angstrom": [10.5, 10.5, 31.0], "elements": "O O Si O O Si O O O O Si Si O Si O O Si Si Si O Si O O O Si Si O O O O Si Si O O O O Si O O O O O Si O Si Si O Si O O O O Si O O O O O O O O Si O Si Si Si O O Si O O O O O Hf O O O O O O Hf Hf Hf Hf O Hf Hf O O O O O O O Hf O Hf O O O O O O Hf O Hf Hf O O Hf O Hf O O O O O Hf Hf Hf O O Hf O O O Hf O O O Hf Hf O O Hf O O O O Hf Hf O O O B O O O O O O O O O O Tc O Tc O O Tc O O Tc O O O B Tc O O O O O Tc", "tags": "10011100110111100111001010010100011010000001010000110001011001111111010121122121211112211111222221211221122211222122111111112222111221221211222211111111111111111111111111111111", "positions_angstrom": [[2.333, 6.057, 10.922], [4.109, 6.675, 7.193], [1.584, 4.051, 7.716], [1.394, 9.515, 12.651], [7.463, 5.313, 10.739], [1.301, 4.794, 10.778], [2.352, 7.379, 5.44], [8.678, 5.124, 7.333], [4.213, 1.386, 10.032], [8.748, 3.439, 9.418], [1.629, 8.667, 6.16], [2.986, 3.638, 12.918], [9.284, 8.685, 11.748], [1.851, 9.182, 9.206], [8.553, 0.636, 11.877], [1.655, 8.47, 7.787], [7.398, 9.168, 8.249], [2.045, 8.177, 13.381], [8.089, 9.689, 11.326], [10.187, 5.092, 10.879], [3.836, 0.393, 6.018], [2.869, 3.189, 7.248], [3.436, 7.665, 12.727], [0.127, 3.354, 7.552], [3.655, 6.301, 11.847], [7.943, 5.652, 5.969], [7.91, 9.407, 5.149], [0.862, 8.485, 10.259], [6.96, 10.434, 7.329], [3.47, 9.289, 9.555], [5.672, 6.67, 7.613], [6.789, 10.482, 5.708], [5.194, 10.15, 5.468], [1.757, 0.342, 9.084], [7.333, 1.884, 13.924], [5.534, 3.272, 6.374], [0.365, 8.51, 11.796], [0.074, 8.82, 5.672], [6.182, 8.06, 8.308], [6.534, 6.389, 6.282], [7.602, 4.289, 5.097], [2.514, 9.981, 5.766], [3.943, 3.288, 6.019], [5.21, 3.819, 10.437], [9.007, 8.393, 5.875], [7.691, 1.929, 12.348], [3.984, 0.674, 7.623], [2.973, 6.073, 6.187], [8.116, 2.613, 7.0], [3.692, 1.853, 5.264], [1.648, 3.773, 12.002], [1.686, 4.198, 9.335], [9.042, 3.619, 7.848], [3.614, 4.779, 5.365], [7.008, 1.477, 5.064], [5.002, 6.369, 10.942], [8.846, 6.849, 5.322], [3.756, 5.061, 12.889], [4.385, 6.17, 15.714], [8.65, 8.45, 7.473], [5.913, 5.393, 8.581], [3.424, 0.392, 9.092], [8.524, 3.273, 12.015], [8.754, 4.31, 10.785], [4.922, 2.371, 11.061], [5.923, 5.242, 10.197], [0.797, 7.251, 12.79], [3.925, 2.486, 12.306], [7.038, 2.917, 5.834], [7.79, 9.644, 9.741], [1.665, 5.462, 6.938], [6.332, 1.756, 11.498], [0.489, 5.984, 25.93], [9.147, 4.132, 20.253], [2.58, 4.267, 21.812], [8.13, 7.725, 23.921], [5.409, 0.73, 24.116], [4.053, 1.205, 17.036], [8.174, 2.473, 25.875], [4.216, 9.538, 22.033], [0.484, 2.484, 25.935], [2.279, 1.211, 18.319], [2.602, 7.706, 21.693], [10.407, 2.503, 20.634], [5.137, 6.071, 20.509], [0.482, 9.487, 25.936], [6.882, 4.224, 25.503], [7.716, 7.768, 21.855], [5.956, 8.184, 20.769], [9.177, 0.739, 20.406], [6.372, 4.392, 16.31], [6.366, 4.254, 20.25], [8.13, 4.222, 23.918], [8.174, 9.47, 25.881], [5.409, 4.23, 24.113], [1.632, 7.735, 25.507], [0.159, 0.732, 24.119], [2.73, 0.739, 21.696], [2.879, 7.741, 23.92], [4.038, 2.399, 22.249], [1.457, 6.051, 22.067], [8.129, 0.722, 23.923], [5.409, 7.733, 24.115], [9.256, 2.514, 22.298], [5.244, 2.585, 20.535], [0.157, 7.734, 24.12], [4.294, 2.48, 24.402], [6.88, 7.725, 25.506], [1.008, 7.768, 20.251], [9.035, 7.828, 20.332], [1.63, 0.734, 25.51], [8.179, 5.969, 25.876], [9.545, 2.479, 24.404], [6.742, 2.471, 21.945], [5.733, 2.478, 25.93], [2.925, 9.486, 25.88], [3.92, 4.224, 20.347], [1.488, 2.322, 21.919], [7.803, 4.255, 21.739], [10.464, 6.014, 20.62], [10.397, 9.445, 20.677], [2.265, 9.722, 17.628], [4.003, 5.97, 22.289], [7.737, 0.704, 21.869], [2.88, 4.233, 23.917], [2.93, 5.985, 25.871], [2.927, 2.488, 25.879], [9.547, 5.979, 24.404], [1.549, 9.567, 21.946], [6.722, 6.02, 21.911], [5.127, 2.22, 14.833], [9.543, 9.482, 24.407], [6.878, 0.725, 25.507], [3.558, 1.42, 19.846], [5.736, 5.978, 25.927], [4.297, 5.981, 24.398], [9.239, 5.952, 22.236], [0.159, 4.229, 24.119], [0.991, 4.504, 16.15], [6.698, 9.493, 22.482], [1.634, 4.232, 25.505], [4.292, 9.482, 24.406], [5.732, 9.478, 25.933], [2.88, 0.739, 23.924], [5.274, 5.952, 18.372], [5.632, 9.491, 21.434], [6.381, 6.735, 13.634], [9.251, 9.485, 22.313], [6.779, 0.964, 15.981], [9.037, 3.706, 16.931], [8.04, 8.636, 14.701], [5.976, 0.281, 20.751], [3.212, 0.357, 14.51], [2.359, 6.931, 17.536], [0.065, 8.206, 16.965], [2.142, 8.248, 15.005], [3.336, 1.716, 15.451], [8.045, 10.433, 18.153], [0.053, 4.141, 17.485], [5.494, 9.718, 17.948], [6.769, 9.178, 12.142], [4.942, 5.082, 16.88], [6.184, 1.919, 18.677], [1.758, 1.695, 16.334], [1.72, 8.272, 16.795], [3.581, 7.255, 20.113], [10.437, 5.613, 18.39], [5.344, 9.07, 14.658], [6.38, 1.739, 14.889], [6.632, 8.383, 13.818], [2.684, 3.175, 14.436], [1.082, 4.274, 20.454], [3.765, 3.827, 17.091], [1.159, 0.545, 19.878], [0.704, 2.713, 18.445], [6.534, 0.503, 17.726]]}, "structure_after_r2SCAN": {"cell_angstrom": [10.5, 10.5, 31.0], "elements": "O O Si O O Si O O O O Si Si O Si O O Si Si Si O Si O O O Si Si O O O O Si Si O O O O Si O O O O O Si O Si Si O Si O O O O Si O O O O O O O O Si O Si Si Si O O Si O O O O O Hf O O O O O O Hf Hf Hf Hf O Hf Hf O O O O O O O Hf O Hf O O O O O O Hf O Hf Hf O O Hf O Hf O O O O O Hf Hf Hf O O Hf O O O Hf O O O Hf Hf O O Hf O O O O Hf Hf O O O B O O O O O O O O O O Tc O Tc O O Tc O O Tc O O O B Tc O O O O O Tc", "tags": "10011100110111100111001010010100011010000001010000110001011001111111010121122121211112211111222221211221122211222122111111112222111221221211222211111111111111111111111111111111", "positions_angstrom": [[2.354, 6.055, 10.913], [4.109, 6.675, 7.193], [1.584, 4.051, 7.716], [1.468, 9.526, 12.638], [7.481, 5.316, 10.729], [1.317, 4.799, 10.775], [2.352, 7.379, 5.44], [8.678, 5.124, 7.333], [4.335, 1.314, 10.034], [8.752, 3.444, 9.416], [1.629, 8.667, 6.16], [2.999, 3.631, 12.9], [9.346, 8.723, 11.741], [1.899, 9.166, 9.209], [8.603, 0.668, 11.83], [1.655, 8.47, 7.787], [7.398, 9.168, 8.249], [2.105, 8.185, 13.37], [8.141, 9.711, 11.316], [10.206, 5.111, 10.856], [3.836, 0.393, 6.018], [2.869, 3.189, 7.248], [3.484, 7.661, 12.704], [0.127, 3.354, 7.552], [3.681, 6.29, 11.835], [7.943, 5.652, 5.969], [7.91, 9.407, 5.149], [0.924, 8.465, 10.266], [6.96, 10.434, 7.329], [3.527, 9.245, 9.514], [5.672, 6.67, 7.613], [6.789, 10.482, 5.708], [5.194, 10.15, 5.468], [1.821, 0.328, 9.142], [7.475, 1.874, 13.951], [5.534, 3.272, 6.374], [0.424, 8.525, 11.8], [0.074, 8.82, 5.672], [6.182, 8.06, 8.308], [6.534, 6.389, 6.282], [7.602, 4.289, 5.097], [2.514, 9.981, 5.766], [3.943, 3.288, 6.019], [5.25, 3.792, 10.419], [9.007, 8.393, 5.875], [7.76, 1.949, 12.368], [3.984, 0.674, 7.623], [2.973, 6.073, 6.187], [8.116, 2.613, 7.0], [3.692, 1.853, 5.264], [1.649, 3.784, 12.004], [1.702, 4.195, 9.332], [9.042, 3.619, 7.848], [3.614, 4.779, 5.365], [7.008, 1.477, 5.064], [5.025, 6.355, 10.929], [8.846, 6.849, 5.322], [3.78, 5.048, 12.866], [4.424, 6.249, 15.729], [8.65, 8.45, 7.473], [5.913, 5.393, 8.581], [3.485, 0.359, 9.108], [8.57, 3.3, 12.015], [8.777, 4.326, 10.778], [4.968, 2.353, 11.07], [5.942, 5.227, 10.193], [0.842, 7.268, 12.798], [3.912, 2.475, 12.259], [7.038, 2.917, 5.834], [7.81, 9.64, 9.738], [1.665, 5.462, 6.938], [6.368, 1.781, 11.579], [0.728, 5.894, 25.923], [9.382, 4.016, 20.218], [2.811, 4.172, 21.809], [8.369, 7.635, 23.914], [5.648, 0.64, 24.11], [4.214, 1.137, 16.987], [8.413, 2.383, 25.869], [4.463, 9.447, 22.005], [0.723, 2.394, 25.928], [2.45, 1.156, 18.371], [2.857, 7.628, 21.67], [10.617, 2.403, 20.656], [5.371, 5.978, 20.511], [0.721, 9.397, 25.93], [7.121, 4.134, 25.496], [7.951, 7.684, 21.853], [6.213, 8.098, 20.741], [9.396, 0.648, 20.405], [6.465, 4.474, 16.037], [6.61, 4.172, 20.23], [8.369, 4.132, 23.911], [8.413, 9.38, 25.875], [5.648, 4.14, 24.106], [1.871, 7.645, 25.501], [0.398, 0.642, 24.112], [2.999, 0.637, 21.746], [3.119, 7.651, 23.914], [4.281, 2.312, 22.24], [1.713, 5.967, 22.05], [8.369, 0.632, 23.916], [5.648, 7.643, 24.108], [9.475, 2.433, 22.293], [5.48, 2.516, 20.531], [0.396, 7.644, 24.114], [4.533, 2.39, 24.395], [7.119, 7.635, 25.499], [1.261, 7.685, 20.245], [9.279, 7.73, 20.327], [1.869, 0.644, 25.504], [8.418, 5.879, 25.869], [9.784, 2.389, 24.398], [6.974, 2.384, 21.925], [5.972, 2.388, 25.923], [3.164, 9.396, 25.874], [4.149, 4.133, 20.339], [1.724, 2.19, 21.886], [8.043, 4.172, 21.729], [10.721, 5.935, 20.628], [10.62, 9.342, 20.674], [2.452, 9.659, 17.568], [4.25, 5.886, 22.263], [7.965, 0.613, 21.873], [3.12, 4.143, 23.91], [3.169, 5.895, 25.864], [3.166, 2.398, 25.872], [9.786, 5.889, 24.397], [1.787, 9.502, 21.925], [6.959, 5.932, 21.904], [5.257, 2.178, 14.831], [9.782, 9.392, 24.401], [7.118, 0.635, 25.501], [3.746, 1.354, 19.839], [5.976, 5.888, 25.92], [4.536, 5.891, 24.392], [9.476, 5.85, 22.218], [0.398, 4.139, 24.112], [0.708, 4.224, 16.145], [6.922, 9.41, 22.473], [1.874, 4.142, 25.499], [4.532, 9.392, 24.399], [5.971, 9.388, 25.927], [3.119, 0.649, 23.917], [5.434, 5.756, 18.293], [5.878, 9.401, 21.407], [6.411, 6.696, 13.563], [9.478, 9.391, 22.301], [6.89, 0.878, 15.964], [8.881, 3.599, 17.325], [8.114, 8.528, 14.672], [6.219, 0.187, 20.701], [3.31, 0.444, 14.464], [2.452, 6.874, 17.498], [0.179, 8.206, 16.988], [2.206, 8.253, 14.992], [3.453, 1.757, 15.476], [8.18, 10.361, 18.116], [-0.032, 4.027, 17.631], [5.615, 9.644, 17.935], [6.833, 9.196, 12.162], [5.051, 5.049, 16.749], [6.329, 1.874, 18.622], [1.916, 1.683, 16.355], [1.83, 8.233, 16.788], [3.839, 7.174, 20.082], [10.574, 5.576, 18.403], [5.422, 9.017, 14.67], [6.508, 1.696, 14.903], [6.69, 8.331, 13.805], [2.767, 3.18, 14.427], [1.316, 4.17, 20.459], [3.912, 3.729, 16.872], [1.332, 0.393, 19.766], [0.8, 2.618, 18.465], [6.66, 0.425, 17.723]]}, "run_times": ["melt and quench of 2 cells with the learned potential PET-MAD, 64 runs (176 atoms): 3,810 to 7,221 s each on 4 vCPUs (AMD EPYC).", "r²SCAN relaxation, 127 runs (176 atoms): 197 to 989 s each on 16 vCPUs (AMD EPYC, Intel Xeon).", "HSE06 single point, 3 runs (176 atoms): 1,290 to 1,454 s each on 16 vCPUs (AMD EPYC, Intel Xeon)."]}